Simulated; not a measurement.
{"series": "A film of a polar (Pca2₁) fluorite-type crystal (001), 8 cation planes thick, at the polar bulk's lattice, between W(110) electrodes, with 1/2 O removed and 1/2 F added for each outermost cation at the top face", "what_changes": "the film", "about": "These values are gathered from the members' own records, and the series may have further members that aren't given here. A pair of members is compared in the methods that have both. The methods disagree on it if two put it in opposite orders, each by more than any stated margin, and it's otherwise too close to tell if one is within that margin. Signs are counted likewise. A percentage is null where the mean size is within the margin. Agreement between methods doesn't show that they're right.", "quantities": [{"quantity": "the electron barrier at the top electrode, with the polarisation pointing towards it, with HSE06's band edges, in eV", "methods_and_checks": ["Each is a shorted, periodic stack at 0 K, relaxed in r²SCAN+rVV10 in VASP from one domain, with interfaces that the learned potential PET-MAD proposed. The other methods are single points on that structure. The electrodes are strained onto the film, by amounts and in cells that can differ between members. An alloy is one ordered arrangement. A stack with an electrode of pure Fe, Co or Ni has collinear spin, and any other has no spin, even if it's magnetic. A barrier is the distance from the Fermi level to the film's band edge, extrapolated to its outermost cations along the straight line of the electrostatic potential at its middle's atoms, whose slope is the field. In a polar (001) fluorite that line is fitted with a tail from each face, which falls to 31% a plane, so its field is the one that the middle would have without the faces' distortions. The values with HSE06's edges are r²SCAN+rVV10's, moved by HSE06's shift of the edge in the film's bulk, so for one bulk their changes are r²SCAN+rVV10's own. These ideal interfaces miss our marks against measured ones, which are rough, oxidised and full of defects. Our 52 barriers with HSE06's edges are a mean of 0.6 eV (28%) off, counting three that we couldn't calculate as wholly wrong, and their changes between electrodes 0.47 eV (94%), with 71% of signs right. In GaN the Fermi level always came out too near the valence band, by up to 1.2 eV. In our own tests, HSE06 in the whole stack differed from its edges alone by a mean of 0.15 eV, and by up to 0.7 (25%). An electrode twice as thick moved two stacks' barriers by up to 0.07 eV (3%), and Quantum ESPRESSO matched VASP's PBEsol barriers to a mean of 0.01 eV (under 1%). Faces of nearly the same energy can have very different barriers, and the search can miss a lower one. Between HfO₂, Hf₀.₅Zr₀.₅O₂ and ZrO₂ on one electrode, beyond the usual shift between those films, 30% of the barriers differed by over 0.25 eV (14% of their mean), and the worst by 2.5 eV, which can reverse the change on switching. So such a difference may come from the face that was found, and not from the film or electrode."], "members": [{"member": "Hf₀.₅Zr₀.₅O₂", "note": "Its cell has 79 Å², with an electrode strained by up to 2%.", "HSE06's edges on r²SCAN+rVV10's line-up": 2.34}, {"member": "ZrO₂", "note": "Its cell has 80 Å², with an electrode strained by up to 3%.", "HSE06's edges on r²SCAN+rVV10's line-up": 1.95}]}, {"quantity": "the electron barrier at the top electrode, with the polarisation pointing towards it, in eV", "methods_and_checks": ["Each is a shorted, periodic stack at 0 K, relaxed in r²SCAN+rVV10 in VASP from one domain, with interfaces that the learned potential PET-MAD proposed. The other methods are single points on that structure. The electrodes are strained onto the film, by amounts and in cells that can differ between members. An alloy is one ordered arrangement. A stack with an electrode of pure Fe, Co or Ni has collinear spin, and any other has no spin, even if it's magnetic. A barrier is the distance from the Fermi level to the film's band edge, extrapolated to its outermost cations along the straight line of the electrostatic potential at its middle's atoms, whose slope is the field. In a polar (001) fluorite that line is fitted with a tail from each face, which falls to 31% a plane, so its field is the one that the middle would have without the faces' distortions. These ideal interfaces miss our marks against measured ones, which are rough, oxidised and full of defects. Our 52 barriers with HSE06's edges are a mean of 0.6 eV (28%) off, counting three that we couldn't calculate as wholly wrong, and their changes between electrodes 0.47 eV (94%), with 71% of signs right. In GaN the Fermi level always came out too near the valence band, by up to 1.2 eV. In our own tests, HSE06 in the whole stack differed from its edges alone by a mean of 0.15 eV, and by up to 0.7 (25%). An electrode twice as thick moved two stacks' barriers by up to 0.07 eV (3%), and Quantum ESPRESSO matched VASP's PBEsol barriers to a mean of 0.01 eV (under 1%). Faces of nearly the same energy can have very different barriers, and the search can miss a lower one. Between HfO₂, Hf₀.₅Zr₀.₅O₂ and ZrO₂ on one electrode, beyond the usual shift between those films, 30% of the barriers differed by over 0.25 eV (14% of their mean), and the worst by 2.5 eV, which can reverse the change on switching. So such a difference may come from the face that was found, and not from the film or electrode."], "members": [{"member": "Hf₀.₅Zr₀.₅O₂", "note": "Its cell has 79 Å², with an electrode strained by up to 2%.", "r²SCAN+rVV10": 1.92, "PBEsol": 1.62, "LDA": 1.55, "RPBE": 1.7, "TASK": 2.28}, {"member": "ZrO₂", "note": "Its cell has 80 Å², with an electrode strained by up to 3%.", "r²SCAN+rVV10": 1.54, "PBEsol": 1.27, "LDA": 1.22, "RPBE": 1.35, "TASK": 1.86}], "agreement": {"margin": 0.05, "all methods": {"on_each_member's_sign": {"agree": 2, "disagree": 0}, "on_each_pair's_order": {"agree": 1, "disagree": 0}}, "PBEsol against r²SCAN+rVV10": {"on_each_member's_sign": {"agree": 2, "disagree": 0}, "on_each_pair's_order": {"agree": 1, "disagree": 0}, "mean_difference": -0.285, "mean_absolute_difference_as_percent_of_the_mean_size": 16.5, "mean_absolute_difference_in_changes_between_members_as_percent_of_their_mean_size": 7.9}, "LDA against r²SCAN+rVV10": {"on_each_member's_sign": {"agree": 2, "disagree": 0}, "on_each_pair's_order": {"agree": 1, "disagree": 0}, "mean_difference": -0.345, "mean_absolute_difference_as_percent_of_the_mean_size": 19.9, "mean_absolute_difference_in_changes_between_members_as_percent_of_their_mean_size": 13.2}, "RPBE against r²SCAN+rVV10": {"on_each_member's_sign": {"agree": 2, "disagree": 0}, "on_each_pair's_order": {"agree": 1, "disagree": 0}, "mean_difference": -0.205, "mean_absolute_difference_as_percent_of_the_mean_size": 11.8, "mean_absolute_difference_in_changes_between_members_as_percent_of_their_mean_size": 7.9}, "TASK against r²SCAN+rVV10": {"on_each_member's_sign": {"agree": 2, "disagree": 0}, "on_each_pair's_order": {"agree": 1, "disagree": 0}, "mean_difference": 0.34, "mean_absolute_difference_as_percent_of_the_mean_size": 19.7, "mean_absolute_difference_in_changes_between_members_as_percent_of_their_mean_size": 10.5}}}, {"quantity": "the electron barrier at the top electrode, with the polarisation pointing away from it, with HSE06's band edges, in eV", "methods_and_checks": ["Each is a shorted, periodic stack at 0 K, relaxed in r²SCAN+rVV10 in VASP from one domain, with interfaces that the learned potential PET-MAD proposed. The other methods are single points on that structure. The electrodes are strained onto the film, by amounts and in cells that can differ between members. An alloy is one ordered arrangement. A stack with an electrode of pure Fe, Co or Ni has collinear spin, and any other has no spin, even if it's magnetic. A barrier is the distance from the Fermi level to the film's band edge, extrapolated to its outermost cations along the straight line of the electrostatic potential at its middle's atoms, whose slope is the field. In a polar (001) fluorite that line is fitted with a tail from each face, which falls to 31% a plane, so its field is the one that the middle would have without the faces' distortions. The values with HSE06's edges are r²SCAN+rVV10's, moved by HSE06's shift of the edge in the film's bulk, so for one bulk their changes are r²SCAN+rVV10's own. These ideal interfaces miss our marks against measured ones, which are rough, oxidised and full of defects. Our 52 barriers with HSE06's edges are a mean of 0.6 eV (28%) off, counting three that we couldn't calculate as wholly wrong, and their changes between electrodes 0.47 eV (94%), with 71% of signs right. In GaN the Fermi level always came out too near the valence band, by up to 1.2 eV. In our own tests, HSE06 in the whole stack differed from its edges alone by a mean of 0.15 eV, and by up to 0.7 (25%). An electrode twice as thick moved two stacks' barriers by up to 0.07 eV (3%), and Quantum ESPRESSO matched VASP's PBEsol barriers to a mean of 0.01 eV (under 1%). Faces of nearly the same energy can have very different barriers, and the search can miss a lower one. Between HfO₂, Hf₀.₅Zr₀.₅O₂ and ZrO₂ on one electrode, beyond the usual shift between those films, 30% of the barriers differed by over 0.25 eV (14% of their mean), and the worst by 2.5 eV, which can reverse the change on switching. So such a difference may come from the face that was found, and not from the film or electrode."], "members": [{"member": "Hf₀.₅Zr₀.₅O₂", "note": "Its cell has 79 Å², with an electrode strained by up to 2%.", "HSE06's edges on r²SCAN+rVV10's line-up": 1.75}, {"member": "ZrO₂", "note": "Its cell has 80 Å², with an electrode strained by up to 3%.", "HSE06's edges on r²SCAN+rVV10's line-up": 1.81}]}, {"quantity": "the electron barrier at the top electrode, with the polarisation pointing away from it, in eV", "methods_and_checks": ["Each is a shorted, periodic stack at 0 K, relaxed in r²SCAN+rVV10 in VASP from one domain, with interfaces that the learned potential PET-MAD proposed. The other methods are single points on that structure. The electrodes are strained onto the film, by amounts and in cells that can differ between members. An alloy is one ordered arrangement. A stack with an electrode of pure Fe, Co or Ni has collinear spin, and any other has no spin, even if it's magnetic. A barrier is the distance from the Fermi level to the film's band edge, extrapolated to its outermost cations along the straight line of the electrostatic potential at its middle's atoms, whose slope is the field. In a polar (001) fluorite that line is fitted with a tail from each face, which falls to 31% a plane, so its field is the one that the middle would have without the faces' distortions. These ideal interfaces miss our marks against measured ones, which are rough, oxidised and full of defects. Our 52 barriers with HSE06's edges are a mean of 0.6 eV (28%) off, counting three that we couldn't calculate as wholly wrong, and their changes between electrodes 0.47 eV (94%), with 71% of signs right. In GaN the Fermi level always came out too near the valence band, by up to 1.2 eV. In our own tests, HSE06 in the whole stack differed from its edges alone by a mean of 0.15 eV, and by up to 0.7 (25%). An electrode twice as thick moved two stacks' barriers by up to 0.07 eV (3%), and Quantum ESPRESSO matched VASP's PBEsol barriers to a mean of 0.01 eV (under 1%). Faces of nearly the same energy can have very different barriers, and the search can miss a lower one. Between HfO₂, Hf₀.₅Zr₀.₅O₂ and ZrO₂ on one electrode, beyond the usual shift between those films, 30% of the barriers differed by over 0.25 eV (14% of their mean), and the worst by 2.5 eV, which can reverse the change on switching. So such a difference may come from the face that was found, and not from the film or electrode."], "members": [{"member": "Hf₀.₅Zr₀.₅O₂", "note": "Its cell has 79 Å², with an electrode strained by up to 2%.", "r²SCAN+rVV10": 1.33, "PBEsol": 1.08, "LDA": 1.02, "RPBE": 1.14, "TASK": 1.63}, {"member": "ZrO₂", "note": "Its cell has 80 Å², with an electrode strained by up to 3%.", "r²SCAN+rVV10": 1.41, "PBEsol": 1.15, "LDA": 1.1, "RPBE": 1.2, "TASK": 1.7}], "agreement": {"margin": 0.05, "all methods": {"on_each_member's_sign": {"agree": 2, "disagree": 0}, "on_each_pair's_order": {"agree": 1, "disagree": 0}}, "PBEsol against r²SCAN+rVV10": {"on_each_member's_sign": {"agree": 2, "disagree": 0}, "on_each_pair's_order": {"agree": 1, "disagree": 0}, "mean_difference": -0.255, "mean_absolute_difference_as_percent_of_the_mean_size": 18.6, "mean_absolute_difference_in_changes_between_members_as_percent_of_their_mean_size": 12.5}, "LDA against r²SCAN+rVV10": {"on_each_member's_sign": {"agree": 2, "disagree": 0}, "on_each_pair's_order": {"agree": 1, "disagree": 0}, "mean_difference": -0.31, "mean_absolute_difference_as_percent_of_the_mean_size": 22.6, "mean_absolute_difference_in_changes_between_members_as_percent_of_their_mean_size": 0.0}, "RPBE against r²SCAN+rVV10": {"on_each_member's_sign": {"agree": 2, "disagree": 0}, "on_each_pair's_order": {"agree": 1, "disagree": 0}, "mean_difference": -0.2, "mean_absolute_difference_as_percent_of_the_mean_size": 14.6, "mean_absolute_difference_in_changes_between_members_as_percent_of_their_mean_size": 25.0}, "TASK against r²SCAN+rVV10": {"on_each_member's_sign": {"agree": 2, "disagree": 0}, "on_each_pair's_order": {"agree": 1, "disagree": 0}, "mean_difference": 0.295, "mean_absolute_difference_as_percent_of_the_mean_size": 21.5, "mean_absolute_difference_in_changes_between_members_as_percent_of_their_mean_size": 12.5}}}, {"quantity": "the upward polarisation in the film's middle, as a share of the bulk's at the same strain, after relaxing from the upward state", "methods_and_checks": ["Each is a shorted, periodic stack at 0 K, relaxed in r²SCAN+rVV10 in VASP from one domain, with interfaces that the learned potential PET-MAD proposed. The other methods are single points on that structure. The electrodes are strained onto the film, by amounts and in cells that can differ between members. An alloy is one ordered arrangement. A stack with an electrode of pure Fe, Co or Ni has collinear spin, and any other has no spin, even if it's magnetic. The barriers' changes on switching also miss our mark. Eight are a mean of 0.7 eV (130%) from measured ones, which is worse than guessing no change. SrRuO₃'s screening length on BaTiO₃ is 2.1 and 3.4 times two measured ones. An electrode twice as thick moved two stacks' changes by 0.05 eV (14 and 10%). Faces of nearly the same energy can have very different barriers, and the search can miss a lower one. Between HfO₂, Hf₀.₅Zr₀.₅O₂ and ZrO₂ on one electrode, beyond the usual shift between those films, 30% of the barriers differed by over 0.25 eV (14% of their mean), and the worst by 2.5 eV, which can reverse the change on switching. So such a difference may come from the face that was found, and not from the film or electrode."], "members": [{"member": "Hf₀.₅Zr₀.₅O₂", "note": "Its cell has 79 Å², with an electrode strained by up to 2%.", "r²SCAN+rVV10": 1.05}, {"member": "ZrO₂", "note": "Its cell has 80 Å², with an electrode strained by up to 3%.", "r²SCAN+rVV10": 0.98}]}, {"quantity": "the downward polarisation in the film's middle, as a share of the bulk's at the same strain, after relaxing from the downward state", "methods_and_checks": ["Each is a shorted, periodic stack at 0 K, relaxed in r²SCAN+rVV10 in VASP from one domain, with interfaces that the learned potential PET-MAD proposed. The other methods are single points on that structure. The electrodes are strained onto the film, by amounts and in cells that can differ between members. An alloy is one ordered arrangement. A stack with an electrode of pure Fe, Co or Ni has collinear spin, and any other has no spin, even if it's magnetic. The barriers' changes on switching also miss our mark. Eight are a mean of 0.7 eV (130%) from measured ones, which is worse than guessing no change. SrRuO₃'s screening length on BaTiO₃ is 2.1 and 3.4 times two measured ones. An electrode twice as thick moved two stacks' changes by 0.05 eV (14 and 10%). Faces of nearly the same energy can have very different barriers, and the search can miss a lower one. Between HfO₂, Hf₀.₅Zr₀.₅O₂ and ZrO₂ on one electrode, beyond the usual shift between those films, 30% of the barriers differed by over 0.25 eV (14% of their mean), and the worst by 2.5 eV, which can reverse the change on switching. So such a difference may come from the face that was found, and not from the film or electrode."], "members": [{"member": "Hf₀.₅Zr₀.₅O₂", "note": "Its cell has 79 Å², with an electrode strained by up to 2%.", "r²SCAN+rVV10": 1.12}, {"member": "ZrO₂", "note": "Its cell has 80 Å², with an electrode strained by up to 3%.", "r²SCAN+rVV10": 1.08}]}, {"quantity": "the top electrode's electron barrier with the polarisation pointing away from it, less that with it pointing towards it, in eV", "methods_and_checks": ["Each is a shorted, periodic stack at 0 K, relaxed in r²SCAN+rVV10 in VASP from one domain, with interfaces that the learned potential PET-MAD proposed. The other methods are single points on that structure. The electrodes are strained onto the film, by amounts and in cells that can differ between members. An alloy is one ordered arrangement. A stack with an electrode of pure Fe, Co or Ni has collinear spin, and any other has no spin, even if it's magnetic. A barrier is the distance from the Fermi level to the film's band edge, extrapolated to its outermost cations along the straight line of the electrostatic potential at its middle's atoms, whose slope is the field. In a polar (001) fluorite that line is fitted with a tail from each face, which falls to 31% a plane, so its field is the one that the middle would have without the faces' distortions. A cubic electrode on a perovskite starts from one registry in both polarities, and otherwise each polarity has its own lowest interfaces. A change in their bonding can outweigh the imperfect screening, and reverse the sign. The barriers' changes on switching also miss our mark. Eight are a mean of 0.7 eV (130%) from measured ones, which is worse than guessing no change. SrRuO₃'s screening length on BaTiO₃ is 2.1 and 3.4 times two measured ones. An electrode twice as thick moved two stacks' changes by 0.05 eV (14 and 10%). Faces of nearly the same energy can have very different barriers, and the search can miss a lower one. Between HfO₂, Hf₀.₅Zr₀.₅O₂ and ZrO₂ on one electrode, beyond the usual shift between those films, 30% of the barriers differed by over 0.25 eV (14% of their mean), and the worst by 2.5 eV, which can reverse the change on switching. So such a difference may come from the face that was found, and not from the film or electrode."], "members": [{"member": "Hf₀.₅Zr₀.₅O₂", "note": "Its cell has 79 Å², with an electrode strained by up to 2%.", "r²SCAN+rVV10": -0.59, "PBEsol": -0.54, "LDA": -0.53, "RPBE": -0.56, "TASK": -0.65}, {"member": "ZrO₂", "note": "Its cell has 80 Å², with an electrode strained by up to 3%.", "r²SCAN+rVV10": -0.14, "PBEsol": -0.13, "LDA": -0.12, "RPBE": -0.14, "TASK": -0.17}], "agreement": {"margin": 0.05, "all methods": {"on_each_member's_sign": {"agree": 2, "disagree": 0}, "on_each_pair's_order": {"agree": 1, "disagree": 0}}, "PBEsol against r²SCAN+rVV10": {"on_each_member's_sign": {"agree": 2, "disagree": 0}, "on_each_pair's_order": {"agree": 1, "disagree": 0}, "mean_difference": 0.03, "mean_absolute_difference_as_percent_of_the_mean_size": 8.2, "mean_absolute_difference_in_changes_between_members_as_percent_of_their_mean_size": 8.9}, "LDA against r²SCAN+rVV10": {"on_each_member's_sign": {"agree": 2, "disagree": 0}, "on_each_pair's_order": {"agree": 1, "disagree": 0}, "mean_difference": 0.04, "mean_absolute_difference_as_percent_of_the_mean_size": 11.0, "mean_absolute_difference_in_changes_between_members_as_percent_of_their_mean_size": 8.9}, "RPBE against r²SCAN+rVV10": {"on_each_member's_sign": {"agree": 2, "disagree": 0}, "on_each_pair's_order": {"agree": 1, "disagree": 0}, "mean_difference": 0.015, "mean_absolute_difference_as_percent_of_the_mean_size": 4.1, "mean_absolute_difference_in_changes_between_members_as_percent_of_their_mean_size": 6.7}, "TASK against r²SCAN+rVV10": {"on_each_member's_sign": {"agree": 2, "disagree": 0}, "on_each_pair's_order": {"agree": 1, "disagree": 0}, "mean_difference": -0.045, "mean_absolute_difference_as_percent_of_the_mean_size": 12.3, "mean_absolute_difference_in_changes_between_members_as_percent_of_their_mean_size": 6.7}}}, {"quantity": "the top electrode's effective screening length, in Å", "methods_and_checks": ["Each is a shorted, periodic stack at 0 K, relaxed in r²SCAN+rVV10 in VASP from one domain, with interfaces that the learned potential PET-MAD proposed. The other methods are single points on that structure. The electrodes are strained onto the film, by amounts and in cells that can differ between members. An alloy is one ordered arrangement. A stack with an electrode of pure Fe, Co or Ni has collinear spin, and any other has no spin, even if it's magnetic. A barrier is the distance from the Fermi level to the film's band edge, extrapolated to its outermost cations along the straight line of the electrostatic potential at its middle's atoms, whose slope is the field. In a polar (001) fluorite that line is fitted with a tail from each face, which falls to 31% a plane, so its field is the one that the middle would have without the faces' distortions. The effective screening length is ε₀ times the barrier's change on switching, over the displacement field's. A cubic electrode on a perovskite starts from one registry in both polarities, and otherwise each polarity has its own lowest interfaces. A change in their bonding can outweigh the imperfect screening, and reverse the sign. The barriers' changes on switching also miss our mark. Eight are a mean of 0.7 eV (130%) from measured ones, which is worse than guessing no change. SrRuO₃'s screening length on BaTiO₃ is 2.1 and 3.4 times two measured ones. An electrode twice as thick moved two stacks' changes by 0.05 eV (14 and 10%). Faces of nearly the same energy can have very different barriers, and the search can miss a lower one. Between HfO₂, Hf₀.₅Zr₀.₅O₂ and ZrO₂ on one electrode, beyond the usual shift between those films, 30% of the barriers differed by over 0.25 eV (14% of their mean), and the worst by 2.5 eV, which can reverse the change on switching. So such a difference may come from the face that was found, and not from the film or electrode."], "members": [{"member": "Hf₀.₅Zr₀.₅O₂", "note": "Its cell has 79 Å², with an electrode strained by up to 2%.", "r²SCAN+rVV10": -0.043}, {"member": "ZrO₂", "note": "Its cell has 80 Å², with an electrode strained by up to 3%.", "r²SCAN+rVV10": -0.011}]}, {"quantity": "the built-in voltage, as the top's electron barrier less the bottom's at no displacement field, in V", "methods_and_checks": ["Each is a shorted, periodic stack at 0 K, relaxed in r²SCAN+rVV10 in VASP from one domain, with interfaces that the learned potential PET-MAD proposed. The other methods are single points on that structure. The electrodes are strained onto the film, by amounts and in cells that can differ between members. An alloy is one ordered arrangement. A stack with an electrode of pure Fe, Co or Ni has collinear spin, and any other has no spin, even if it's magnetic. A barrier is the distance from the Fermi level to the film's band edge, extrapolated to its outermost cations along the straight line of the electrostatic potential at its middle's atoms, whose slope is the field. In a polar (001) fluorite that line is fitted with a tail from each face, which falls to 31% a plane, so its field is the one that the middle would have without the faces' distortions. The four built-in voltages that we checked against measurements were a mean of 1.3 V (about 190%) off, and two had the wrong sign. Faces of nearly the same energy can have very different barriers, and the search can miss a lower one. Between HfO₂, Hf₀.₅Zr₀.₅O₂ and ZrO₂ on one electrode, beyond the usual shift between those films, 30% of the barriers differed by over 0.25 eV (14% of their mean), and the worst by 2.5 eV, which can reverse the change on switching. So such a difference may come from the face that was found, and not from the film or electrode."], "members": [{"member": "Hf₀.₅Zr₀.₅O₂", "note": "Its cell has 79 Å², with an electrode strained by up to 2%.", "r²SCAN+rVV10": -0.15, "PBEsol": -0.15, "LDA": -0.15, "RPBE": -0.15, "TASK": -0.15}, {"member": "ZrO₂", "note": "Its cell has 80 Å², with an electrode strained by up to 3%.", "r²SCAN+rVV10": -0.26, "PBEsol": -0.25, "LDA": -0.25, "RPBE": -0.24, "TASK": -0.27}], "agreement": {"margin": 0.05, "all methods": {"on_each_member's_sign": {"agree": 2, "disagree": 0}, "on_each_pair's_order": {"agree": 1, "disagree": 0}}, "PBEsol against r²SCAN+rVV10": {"on_each_member's_sign": {"agree": 2, "disagree": 0}, "on_each_pair's_order": {"agree": 1, "disagree": 0}, "mean_difference": 0.005, "mean_absolute_difference_as_percent_of_the_mean_size": 2.4, "mean_absolute_difference_in_changes_between_members_as_percent_of_their_mean_size": 9.1}, "LDA against r²SCAN+rVV10": {"on_each_member's_sign": {"agree": 2, "disagree": 0}, "on_each_pair's_order": {"agree": 1, "disagree": 0}, "mean_difference": 0.005, "mean_absolute_difference_as_percent_of_the_mean_size": 2.4, "mean_absolute_difference_in_changes_between_members_as_percent_of_their_mean_size": 9.1}, "RPBE against r²SCAN+rVV10": {"on_each_member's_sign": {"agree": 2, "disagree": 0}, "on_each_pair's_order": {"agree": 1, "disagree": 0}, "mean_difference": 0.01, "mean_absolute_difference_as_percent_of_the_mean_size": 4.9, "mean_absolute_difference_in_changes_between_members_as_percent_of_their_mean_size": 18.2}, "TASK against r²SCAN+rVV10": {"on_each_member's_sign": {"agree": 2, "disagree": 0}, "on_each_pair's_order": {"agree": 1, "disagree": 0}, "mean_difference": -0.005, "mean_absolute_difference_as_percent_of_the_mean_size": 2.4, "mean_absolute_difference_in_changes_between_members_as_percent_of_their_mean_size": 9.1}}}, {"quantity": "the energy polarised upwards less downwards, in J/m²", "methods_and_checks": ["Each is a shorted, periodic stack at 0 K, relaxed in r²SCAN+rVV10 in VASP from one domain, with interfaces that the learned potential PET-MAD proposed. The other methods are single points on that structure. The electrodes are strained onto the film, by amounts and in cells that can differ between members. An alloy is one ordered arrangement. A stack with an electrode of pure Fe, Co or Ni has collinear spin, and any other has no spin, even if it's magnetic. These energies have no measured values to be checked against. Faces of nearly the same energy can have very different barriers, and the search can miss a lower one. Between HfO₂, Hf₀.₅Zr₀.₅O₂ and ZrO₂ on one electrode, beyond the usual shift between those films, 30% of the barriers differed by over 0.25 eV (14% of their mean), and the worst by 2.5 eV, which can reverse the change on switching. So such a difference may come from the face that was found, and not from the film or electrode."], "members": [{"member": "Hf₀.₅Zr₀.₅O₂", "note": "Its cell has 79 Å², with an electrode strained by up to 2%.", "r²SCAN+rVV10": -0.13, "PBEsol": -0.14, "LDA": -0.15, "RPBE": -0.05}, {"member": "ZrO₂", "note": "Its cell has 80 Å², with an electrode strained by up to 3%.", "r²SCAN+rVV10": -0.08, "PBEsol": -0.08, "LDA": -0.1, "RPBE": 0.02}], "agreement": {"margin": 0.03, "all methods": {"on_each_member's_sign": {"agree": 1, "disagree": 0, "too_close_to_tell": 1}, "on_each_pair's_order": {"agree": 1, "disagree": 0}}, "PBEsol against r²SCAN+rVV10": {"on_each_member's_sign": {"agree": 2, "disagree": 0}, "on_each_pair's_order": {"agree": 1, "disagree": 0}, "mean_difference": -0.005, "mean_absolute_difference_as_percent_of_the_mean_size": 4.8, "mean_absolute_difference_in_changes_between_members_as_percent_of_their_mean_size": 20.0}, "LDA against r²SCAN+rVV10": {"on_each_member's_sign": {"agree": 2, "disagree": 0}, "on_each_pair's_order": {"agree": 1, "disagree": 0}, "mean_difference": -0.02, "mean_absolute_difference_as_percent_of_the_mean_size": 19.0, "mean_absolute_difference_in_changes_between_members_as_percent_of_their_mean_size": 0.0}, "RPBE against r²SCAN+rVV10": {"on_each_member's_sign": {"agree": 1, "disagree": 0, "too_close_to_tell": 1}, "on_each_pair's_order": {"agree": 1, "disagree": 0}, "mean_difference": 0.09, "mean_absolute_difference_as_percent_of_the_mean_size": 85.7, "mean_absolute_difference_in_changes_between_members_as_percent_of_their_mean_size": 40.0}}}, {"quantity": "the energy of the change, with the film polarised upwards, in eV for each atom or OH added, removed or replaced, against the gases' molecules", "methods_and_checks": ["Each is a shorted, periodic stack at 0 K, relaxed in r²SCAN+rVV10 in VASP from one domain, with interfaces that the learned potential PET-MAD proposed. The other methods are single points on that structure. The electrodes are strained onto the film, by amounts and in cells that can differ between members. An alloy is one ordered arrangement. A stack with an electrode of pure Fe, Co or Ni has collinear spin, and any other has no spin, even if it's magnetic. These energies have no measured values to be checked against. Faces of nearly the same energy can have very different barriers, and the search can miss a lower one. Between HfO₂, Hf₀.₅Zr₀.₅O₂ and ZrO₂ on one electrode, beyond the usual shift between those films, 30% of the barriers differed by over 0.25 eV (14% of their mean), and the worst by 2.5 eV, which can reverse the change on switching. So such a difference may come from the face that was found, and not from the film or electrode."], "members": [{"member": "Hf₀.₅Zr₀.₅O₂", "note": "Its cell has 79 Å², with an electrode strained by up to 2%.", "r²SCAN+rVV10": 0.21, "PBEsol": 0.41, "LDA": 0.47, "RPBE": 0.28}, {"member": "ZrO₂", "note": "Its cell has 80 Å², with an electrode strained by up to 3%.", "r²SCAN+rVV10": 0.18, "PBEsol": 0.34, "LDA": 0.39, "RPBE": 0.26}], "agreement": {"margin": 0.05, "all methods": {"on_each_member's_sign": {"agree": 2, "disagree": 0}, "on_each_pair's_order": {"agree": 0, "disagree": 0, "too_close_to_tell": 1}}, "PBEsol against r²SCAN+rVV10": {"on_each_member's_sign": {"agree": 2, "disagree": 0}, "on_each_pair's_order": {"agree": 0, "disagree": 0, "too_close_to_tell": 1}, "mean_difference": 0.18, "mean_absolute_difference_as_percent_of_the_mean_size": 92.3, "mean_absolute_difference_in_changes_between_members_as_percent_of_their_mean_size": null}, "LDA against r²SCAN+rVV10": {"on_each_member's_sign": {"agree": 2, "disagree": 0}, "on_each_pair's_order": {"agree": 0, "disagree": 0, "too_close_to_tell": 1}, "mean_difference": 0.235, "mean_absolute_difference_as_percent_of_the_mean_size": 120.5, "mean_absolute_difference_in_changes_between_members_as_percent_of_their_mean_size": null}, "RPBE against r²SCAN+rVV10": {"on_each_member's_sign": {"agree": 2, "disagree": 0}, "on_each_pair's_order": {"agree": 0, "disagree": 0, "too_close_to_tell": 1}, "mean_difference": 0.075, "mean_absolute_difference_as_percent_of_the_mean_size": 38.5, "mean_absolute_difference_in_changes_between_members_as_percent_of_their_mean_size": null}}}, {"quantity": "the energy of the change, with the film polarised downwards, in eV for each atom or OH added, removed or replaced, against the gases' molecules", "methods_and_checks": ["Each is a shorted, periodic stack at 0 K, relaxed in r²SCAN+rVV10 in VASP from one domain, with interfaces that the learned potential PET-MAD proposed. The other methods are single points on that structure. The electrodes are strained onto the film, by amounts and in cells that can differ between members. An alloy is one ordered arrangement. A stack with an electrode of pure Fe, Co or Ni has collinear spin, and any other has no spin, even if it's magnetic. These energies have no measured values to be checked against. Faces of nearly the same energy can have very different barriers, and the search can miss a lower one. Between HfO₂, Hf₀.₅Zr₀.₅O₂ and ZrO₂ on one electrode, beyond the usual shift between those films, 30% of the barriers differed by over 0.25 eV (14% of their mean), and the worst by 2.5 eV, which can reverse the change on switching. So such a difference may come from the face that was found, and not from the film or electrode."], "members": [{"member": "Hf₀.₅Zr₀.₅O₂", "note": "Its cell has 79 Å², with an electrode strained by up to 2%.", "r²SCAN+rVV10": 0.43, "PBEsol": 0.63, "LDA": 0.71, "RPBE": 0.37}, {"member": "ZrO₂", "note": "Its cell has 80 Å², with an electrode strained by up to 3%.", "r²SCAN+rVV10": 0.31, "PBEsol": 0.47, "LDA": 0.55, "RPBE": 0.23}], "agreement": {"margin": 0.05, "all methods": {"on_each_member's_sign": {"agree": 2, "disagree": 0}, "on_each_pair's_order": {"agree": 1, "disagree": 0}}, "PBEsol against r²SCAN+rVV10": {"on_each_member's_sign": {"agree": 2, "disagree": 0}, "on_each_pair's_order": {"agree": 1, "disagree": 0}, "mean_difference": 0.18, "mean_absolute_difference_as_percent_of_the_mean_size": 48.6, "mean_absolute_difference_in_changes_between_members_as_percent_of_their_mean_size": 33.3}, "LDA against r²SCAN+rVV10": {"on_each_member's_sign": {"agree": 2, "disagree": 0}, "on_each_pair's_order": {"agree": 1, "disagree": 0}, "mean_difference": 0.26, "mean_absolute_difference_as_percent_of_the_mean_size": 70.3, "mean_absolute_difference_in_changes_between_members_as_percent_of_their_mean_size": 33.3}, "RPBE against r²SCAN+rVV10": {"on_each_member's_sign": {"agree": 2, "disagree": 0}, "on_each_pair's_order": {"agree": 1, "disagree": 0}, "mean_difference": -0.07, "mean_absolute_difference_as_percent_of_the_mean_size": 18.9, "mean_absolute_difference_in_changes_between_members_as_percent_of_their_mean_size": 16.7}}}]}